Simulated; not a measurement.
{"formula": "BaSr2AlO4F", "space_group": "I4/mcm", "property": "point defect", "of": {"defect": "Si on Al's site"}, "method": {"name": "DD-RSH-CAM supercell at one k-point, with the atoms held where r²SCAN left them after a search in PBEsol, and corrected for its size", "program": "VASP 6.6.1, with our DFT code for the band gap and the permittivities, and pydefect 0.10.1 for the correction", "known_error": "Seventeen donors' levels were 0.19 eV from measured ones on average, but the six deeper than 0.1 eV were 0.4 off and the worst 1.7."}, "notes": ["Charges from +1 to −3 were calculated, in a supercell of 72 atoms whose images lie 9.8 Å apart. There, at one mean-value k-point, away from Γ, VASP relaxed 15 defect structures with PBEsol, and then, with r²SCAN, the best at each charge that the defect held. A relaxation stops, often at its first step in the second functional, once it is predicted to gain under 4 meV more in the first or 8 meV in the second, and that gain is counted. One that runs out of steps may have up to 50 meV left. The size correction (after Kumagai and Oba) uses a static permittivity of 12.2 to 13.9 by axis.", "VASP then ran DD-RSH-CAM on four of the defect's structures and on the perfect cell, with the atoms held. Those are the states that were stable in r²SCAN or might become so, and the hybrid hasn't tested any other charge. The valence-band top is the perfect cell's highest level, moved by r²SCAN's step from its k-point to the true top, and the gap of 7.9 eV is DD-RSH-CAM's by our DFT code. DD-RSH-CAM's share of exact exchange falls from 100% at short range to 30% at long range, which is the inverse of the crystal's electronic permittivity, and is half way between at 0.3 Å.", "Only the nearest neighbours are listed, so longer bonds may be left out.", "In our tests on nine oxides of Zn, Cd or main-group metals, DD-RSH-CAM's gap was always wider than the measured one, by 0.7 eV on average. So this gap may be too wide, and levels may lie nearer one edge or both than is given.", "The remaining notes are on the crystal's structure and ground state.", "The gap in r²SCAN is typically 20 to 30% too narrow, by our tests."], "caution": "Some of these results are doubtful; see the notes after them.", "values": {"host_band_gap_eV": 7.86, "stable_charges": null, "transition_levels": [{"charges": "+1/-1", "above_valence_band_eV": null, "below_conduction_band_eV": null}, {"charges": "-1/-2", "above_valence_band_eV": null, "below_conduction_band_eV": null}]}, "structure": {"cell": {"a": 6.901, "c": 11.206}, "sites": [["Ba", "4a", 0, 0, 0.25], ["Sr", "8h", 0.1688, 0.6688, 0], ["Al", "4b", 0, 0.5, 0.25], ["O", "16l", 0.1385, 0.6385, 0.3535], ["F", "4c", 0, 0, 0]], "relaxed_in": "r²SCAN", "starting_structure": "a calculated one from the Materials Cloud three-dimensional crystals database, as copied in the data set Massive Atomic Diversity"}, "ground_state": {"method": "r²SCAN", "program": "our DFT code", "energy_above_hull_meV_per_atom": 0, "magnetic_order": "none"}, "notes_on_the_results": {"notes": ["The study in r²SCAN has these doubts. At a charge of −1, but for the move of the conduction-band bottom to HSE06's, electrons are bound hardly more deeply than in the perfect crystal, if at all, and may lie on the host. So that charge isn't counted. Whether a charge more negative than +1 is stable isn't known, since that turns on an energy that this method can't give. The hybrid ran only on its structures, so a level beside a charge of −1 isn't settled here either.", "As the Fermi level rises through the gap, the defect's charge seems to go from +1 to −1, then −2. (+1/−1) isn't settled: at a charge of 0, the search for a trapped electron found only one that has at most a quarter of its orbital on any one atom, and whose depth this method can't give. Such a carrier can still be a small polaron that one atom shares with its neighbours. By r²SCAN or r²SCAN+rVV10, with the self-interaction taken out, most that we examined had over two thirds of their orbital on seven atoms. Whatever that state's energy, the charges +1 and −1 cross 7.10 eV above the valence-band top and 0.76 eV below the conduction-band bottom, so the donor level is at least that deep. The charge of −1 may not be stable at all, since the state at a charge of 0 may lie lower. (−1/−2) isn't settled, and came out 7.63 eV above the valence-band top and 0.23 eV below the conduction-band bottom.", "Counting from the valence-band top, the study from r²SCAN's energies, in HSE06's gap of 6.1 eV, has (+1/−1) unsettled at 5.73 eV. Not all of that study's levels are settled.", "At a charge of +1, it has 4 O at 1.65 Å, where Al had 4 O at 1.78 Å. At a charge of −1, it has 3 O at 1.74 Å, where Al had 4 O at 1.78 Å (of which 1 O is now 2.49 Å away), and lies 0.4 Å off the site. At a charge of −2, with one unpaired electron and 62% of the atoms' spin on one Ba and two Sr, it has 3 O at 1.76 to 1.82 Å, where Al had 4 O at 1.78 Å (of which 1 O is now 2.43 Å away), and lies 0.4 Å off the site.", "At a charge of −1, DD-RSH-CAM leaves a force of 0.9 eV/Å, net of any in the perfect cell, on an atom, so that state might gain up to some tenths of an eV by relaxing.", "That near the conduction-band bottom, and at so high a charge, (−1/−2) may not lie in the gap at all, given the error of the correction for the cell's size."]}, "run_times": {"this_property": ["Our DFT code, r²SCAN DFPT permittivity and Born charges with their ground state (18 atoms, 32 k-points, further k-points of its own for the field's response): 10 s on 16 vCPUs (AMD EPYC).", "Our DFT code, RPA@r²SCAN dielectric matrix at one q-point with its ground state (18 atoms, 4 k-points, 1,113 empty bands, 150 eV screening cutoff): 29 s on 16 vCPUs (AMD EPYC).", "Our DFT code, DD-RSH-CAM single point (18 atoms, 3×3×3 k-mesh): 29 s on 16 vCPUs (AMD EPYC).", "Our DFT code, DD-RSH-CAM's screened stand-in single point with band energies (18 atoms, 3×3×3 k-mesh, bands at 2 k-points): 48 s on 16 vCPUs (AMD EPYC).", "Our DFT code, r²SCAN single point (18 atoms, 32 k-points): 8 s on 4 vCPUs (AMD EPYC).", "Our DFT code, HSE06 single point with band energies (18 atoms, 3×3×3 k-mesh, bands at 2 k-points): 40 s on 16 vCPUs (AMD EPYC).", "Our DFT code, r²SCAN single point with band energies (18 atoms, 75 k-points, bands at 4 k-points): 9 s on 4 vCPUs (AMD EPYC).", "Our DFT code, r²SCAN DFPT Γ-point phonons, permittivity and Born charges with their ground state (18 atoms, 32 k-points, further k-points of its own for the field's response): 32 s on 16 vCPUs (AMD EPYC).", "pydefect, finite-size charge corrections, 27 runs: 2 to 4 s each on 4 vCPUs, summing to 71 s.", "Its runs, timed or not, include those on the perfect crystal, and the semilocal search for the defect's structures."]}}